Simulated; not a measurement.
{"formula": "Cu6Sn5", "space_group": "C2/c", "property": "pair of antisites", "of": {"defect": "Cu and Sn on each other's sites", "charge": 0}, "method": {"name": "r²SCAN supercell, relaxed in a fixed cell", "program": "dft", "known_error": "It wasn't checked against measurement; in seven tests a larger cell changed it by up to 0.34 eV, and may change it by more where the two atoms aren't neighbours or leave their sites."}, "notes": ["Two nearby atoms of unlike elements, from among Cu and Sn, were exchanged in a supercell of 66 atoms that repeats every 9.8 Å, and all atoms were relaxed in the fixed cell.", "An element's sites are numbered in the order in which the structure lists them.", "The values leave out spin–orbit coupling.", "The remaining notes are on the crystal's structure and ground state.", "r²SCAN puts grey tin, the reference for Sn, about 0.1 eV per atom too far below white tin, the metal (against the real difference in Mehl et al., arXiv:2010.07168). So a metal's formation energy can be about 0.1 eV too high for each Sn atom, as our fit to measured intermetallics also finds, with a wide scatter. That changes its energy above the hull only where elemental Sn is a competing phase."], "values": {"energy_to_exchange_two_nearby_atoms_eV": 1.26}, "structure": {"cell": {"a": 10.985, "b": 7.276, "c": 9.831, "beta": 98.58}, "sites": [["Cu", "4a", 0, 0, 0], ["Cu", "4e", 0, 0.1613, 0.25], ["Cu", "8f", 0.1013, 0.4749, 0.2034], ["Cu", "8f", 0.1938, 0.0047, 0.8914], ["Sn", "4e", 0, 0.801, 0.25], ["Sn", "8f", 0.1081, 0.3373, 0.4706], ["Sn", "8f", 0.2137, 0.1556, 0.1429]], "relaxed_in": "r²SCAN", "starting_structure": "a measured one from the Crystallography Open Database"}, "ground_state": {"method": "r²SCAN", "program": "dft", "energy_above_hull_meV_per_atom": 19, "magnetic_order": "none"}, "notes_on_the_results": {"notes": ["The cheapest pair that stays exchanged is Cu1–Sn2 (2.76 Å), whose exchange takes 1.26 eV.", "The mean distance to the atoms that were nearest to each site goes from 2.70 to 2.91 Å with Sn on Cu1's site and from 2.74 to 2.71 Å with Cu on Sn2's site. The distances that shorten by 0.4 Å or more, to under 3.6 Å, are 1 Cu–Sn from 3.33 to 2.76 Å, 1 Cu–Sn from 3.46 to 3.01 Å, 1 Cu–Sn from 4.09 to 3.45 Å, 1 Cu–Sn from 4.38 to 3.47 Å and 1 Cu–Sn from 4.06 to 3.59 Å. Besides, 1 Sn and 1 Cu move by 0.7 to 0.8 Å.", "A learned potential (PET-OMat) gave DFT its first guesses, and found no other low minimum by pushing the atoms around this pair, leaving aside any in which it goes back. Also relaxed: Cu3–Sn2 (2.68 Å), 0.03 eV higher; Cu4–Sn2 (2.68 Å), 0.07 eV higher; Cu1–Sn1 (2.85 Å), 0.09 eV higher; Cu3–Sn1 (2.69 Å), 0.15 eV higher; Cu1–Sn3 (2.79 Å), 0.28 eV higher; Cu4–Sn3 (2.74 Å), 0.40 eV higher; Cu4–Sn1 (4.43 Å), 0.51 eV higher; Cu4–Sn1 (4.99 Å), 0.55 eV higher; Cu4–Sn1 (4.63 Å), 0.58 eV higher; Cu2–Sn1 (2.62 Å), 0.79 eV higher; Cu3–Sn3 (4.32 Å), 0.86 eV higher; Cu3–Sn3 (4.41 Å), 0.89 eV higher; and 2 more. Cu2–Sn2 (4.75 Å) doesn't count, since on relaxing one of the two atoms goes back to its own site, or to another site of its element, or a like atom takes the site that it left. Cu2–Sn2 (2.64 Å), Cu2–Sn3 (2.71 Å), Cu3–Sn2 (2.80 Å), Cu3–Sn2 (2.84 Å), Cu3–Sn3 (2.69 Å), Cu3–Sn3 (2.74 Å), Cu4–Sn1 (2.75 Å), Cu4–Sn2 (2.81 Å), Cu4–Sn3 (2.68 Å) and Cu4–Sn3 (2.71 Å) don't count, since in that potential one of the two atoms goes back to its own site. Further pairs were relaxed only with that potential, which puts Cu2–Sn3 (5.50 Å), Cu2–Sn3 (4.85 Å) and Cu2–Sn3 (4.79 Å) higher, though it can misrank them, but can't rule out Cu2–Sn2 (4.81 Å)."]}, "run_times": {"this_property": ["The learned potential PET-OMat, relaxations of a supercell with an antisite pair, 2 runs (66 atoms): 73 s (12 defect positions) and 84 s (18 defect positions) on 16 vCPUs (AMD EPYC).", "r²SCAN relaxation in a fixed cell, 18 runs (66 atoms, 16 k-points): from 7.0 min (4 steps) to 49 min (27 steps) on 16 vCPUs, summing to 4.8 h.", "r²SCAN single point, 33 runs: from 78 s (22 atoms, 405 k-points) to 26 min (66 atoms, 16 k-points, spin-polarised) on 16 vCPUs, summing to 7.7 h.", "r²SCAN single point (22 atoms, 48 k-points): 51 s on 4 vCPUs (AMD EPYC).", "r²SCAN single point, 8 runs (66 atoms, 135 k-points): 10 to 27 min each on 32 vCPUs, summing to 2.0 h.", "Together these used 267 vCPU-hours.", "Its runs, timed or not, include those on the perfect crystal."]}}